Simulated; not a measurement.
{"formula": "Li2Fe3VO8", "space_group": "R-3m", "property": "band gap", "method": {"name": "HSE06, without phonons or spin–orbit coupling", "program": "dft", "known_error": "In our tests on 44 magnetic insulators of 3d metals, HSE06 missed the measured gap, mostly an edge of absorption, by 0.7 eV on average, and was usually too wide."}, "notes": ["Whether the gap is direct is judged in the zone of the magnetic cell, which is twice as large as the crystal's primitive cell and folds its bands.", "The remaining notes are on the crystal's structure and ground state.", "r²SCAN+U can choose the wrong magnetic order, or give one to a crystal that really has none."], "caution": "The crystal's structure or ground state is in some doubt; see the notes after the results.", "values": {"band_gap_eV": 2.28, "gap_type": "indirect, but nearly direct", "least_direct_gap_eV": 2.3, "sizes_of_the_largest_moments_within_atomic_spheres_μB": {"Fe": 3.99, "O": 0.19}}, "structure": {"cell": {"a": 5.928, "c": 14.367}, "sites": [["Li", "6c", 0, 0, 0.3691], ["Fe", "9d", 0.5, 0, 0.5], ["V", "3a", 0, 0, 0], ["O", "6c", 0, 0, 0.2348], ["O", "18h", 0.1469, 0.8531, 0.0795]], "relaxed_in": "r²SCAN+U (U = 2.5 eV on Fe and 1 eV on V)", "starting_structure": "a calculated one from the Alexandria database"}, "ground_state": {"method": "r²SCAN+U", "program": "dft", "energy_above_hull_meV_per_atom": 107, "band_gap_eV": 1.37, "magnetic_order": "antiferromagnetic"}, "notes_on_the_results": {"notes": ["The remaining notes are on the crystal's structure and ground state.", "A non-collinear magnetic order, of which none was calculated, is likely to be lower.", "In its magnetic order, a distortion strains the crystal by up to 0.2% and shifts atoms by up to 0.01 Å, which is averaged out in the structure that is given."]}, "run_times": {"this_property": ["HSE06 single point with band energies (28 atoms, 24 k-points, bands at 6 k-points, spin-polarised): 82 s on 16 vCPUs (Intel Xeon)."]}}